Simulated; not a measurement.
{"formula": "La3CoAg2", "space_group": "Cmmm", "property": "optical response and colour of a metal", "method": {"name": "r²SCAN", "program": "dft", "known_error": "In our tests on 21 metals, its reflectance near 633 nm missed the measured one by 4 percentage points in the median, but by 19 to 28 in copper, TiN and AuAl₂, and in an earlier test by 38 in VN."}, "notes": ["The spectrum is that of independent particles, without local fields or spin–orbit coupling. The free electrons' damping isn't calculated, but taken as 0.1 eV. The transitions between bands are smeared by 0.1 eV, and their lifetimes, which would smooth peaks and dips, are left out.", "A reflectance is a flat surface's at normal incidence, and the colour is that of its mirror reflection in daylight. They and ε are means over polarisations. The film is free-standing and has that mean ε, and the sunlight is AM1.5G. The sphere is far smaller than the wavelength, and a value for a range is a mean over photon energy.", "r²SCAN puts the filled d bands of Ag too high, so any transitions from them begin too low, in a true metal by some tenths of an eV. r²SCAN misplaces the f levels of La, so the transitions from or to them are unreliable.", "The lowest plasmon is taken as the first energy at which ε₁ rises through zero with an ε₂ under 2, or under 5 if that zero is sharp. The strongest peak of energy loss can lie far higher. Over 8 eV ε₁ often grazes zero, so the plasmon can be many eV wide, and another zero could have counted. Its energy hasn't been tested against measurement.", "The remaining notes are on the crystal's structure and ground state.", "r²SCAN puts the magnetic metals Cr, Fe and Co too low in energy beside many of their compounds, so one that has been made can seem unstable, most of all where that element is among its competing phases."], "values": {"unscreened_plasma_energy_of_free_electrons_eV": 2.93, "least_unscreened_plasma_energy_over_polarisations_eV": 2.85, "polarisation_of_plasmon_and_onset": "none, as they are those of the mean ε", "lowest_plasmon_eV": 10.57, "interband_onset_eV": null, "reflectance_percent": {"450 nm": 55, "550 nm": 58, "633 nm": 61, "650 nm": 61}, "permittivity_at_633_nm": {"ε1": -6.9, "ε2": 20}, "interband_ε2": {"0.5 eV": 93, "0.75 eV": 62, "1 eV": 41, "1.25 eV": 30, "1.5 eV": 25, "2 eV": 19, "3 eV": 11, "5 eV": 4.1}, "plasmonic_quality_−ε1/ε2_at_633_nm": 0.34, "colour_CIELAB": {"L*": 81, "a*": 1, "b*": 4, "C*": 4}, "sunlight_absorbed_by_an_opaque_piece_percent": 37, "daylight_through_a_10_nm_film_percent": 26, "width_of_hyperbolic_range_eV": 0.0, "absorption_of_a_small_sphere_in_water_um2_per_um3": {"400 to 700 nm": 19, "700 to 1350 nm": 5.0}, "mean_interband_ε2_from_800_to_2500_nm": 47}, "structure": {"cell": {"a": 5.164, "b": 16.027, "c": 3.864}, "sites": [["La", "2a", 0, 0, 0], ["La", "4j", 0, 0.3648, 0.5], ["Co", "2b", 0.5, 0, 0], ["Ag", "4i", 0, 0.2047, 0]], "relaxed_in": "r²SCAN", "starting_structure": "a calculated one from the Alexandria database"}, "ground_state": {"method": "r²SCAN", "program": "dft", "energy_above_hull_meV_per_atom": 66, "magnetic_order": "none"}, "notes_on_the_results": {"notes": ["The free electrons' plasma energy is 2.93 eV (2.9 along a, 2.9 along b and 3.0 along c). The mean ε₁ first rises through zero at 0.35 eV, but with an ε₂ of 121 that is too damped to count as a plasmon. The lowest zero that is sharp, or has little loss, is the plasmon at 10.57 eV.", "The mean ε₂ of the transitions between bands is already over 1 at 0.3 eV, the lowest energy that is looked at, so no onset is given. A clear window, in which it stays under 1 just above the plasmon, is looked for only where the plasmon lies under 5 eV.", "At 633 nm, depending on the polarisation, it reflects 57% along a, 63% along b and 63% along c, a contrast of 6 points.", "The absorption of a small sphere of it in water has no strong, clear peak between 0.5 and 5 eV, but rises to 115 μm² per μm³ by 5 eV. The sphere's plasmon needs ε₁ near −3.5 and a small ε₂.", "From 0.3 eV, the lowest energy that is looked at, to 0.77 eV, ε₁ is negative for one polarisation and positive for another. But to count as hyperbolic it has to be larger in size than ε₂ in both, and no such range is 0.05 eV wide. Within that stretch it comes nearest at 0.31 eV, where ε is −18 + 144i along a, 18 + 120i along b and −17 + 120i along c."]}, "run_times": {"this_property": ["r²SCAN single point with independent-particle optics (6 atoms, 384 k-points, 192-point k-mesh for the optics, 131 bands, k·p interpolation between the k-points): 81 s on 4 vCPUs (AMD EPYC)."]}}